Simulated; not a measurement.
{"series": "Core levels after adsorption of HCl on the metals, nitrides and oxides that meet in selective deposition", "what_changes": "the surface", "about": "These values are gathered from the members' own records, and the series may have further members that aren't given here. A pair of members is compared in the methods that have both. The methods disagree on it if two put it in opposite orders, each by more than any stated margin, and it's otherwise too close to tell if one is within that margin. Signs are counted likewise. A percentage is null where the mean size is within the margin. Agreement between methods doesn't show that they're right.", "quantities": [{"quantity": "Cl 2p3/2 binding energy from the Fermi level, in eV", "methods_and_checks": ["Plane-wave PAW DFT in VASP 6.6.1, as the difference of total energies with and without a core hole, corrected on a surface for the hole's periodic images. Each functional takes the same structure, which r²SCAN+rVV10 in our DFT code relaxed, mostly from a learned potential's proposal. Each element's binding energies are tied to one measured line, so the functionals' agreement on their size shows little, and it's their changes between members that test them. The runs have a frozen core, and on our test molecules r²SCAN's 2p shifts of Al, Si, P and S were on average 6 to 7% larger than all-electron PySCF's, by up to 0.6 eV, and some metals' were off by as large a share or more. A small shift whose initial- and final-state parts nearly cancel can be off by a larger one. A member with unlike atoms of an element gives the sort that its note names. Unless the quantity names an element, that atom can be of another element from one member to the next, as the one that binds comes first. Outside metals each face has its own zero, its vacuum level, so a change of binding energy between faces includes that of their potentials, and spectra wouldn't show it as it stands. Members can differ in their site and coverage, and their own records have the known errors."], "members": [{"member": "bare Ru(0001)", "note": "2p3/2 of Cl in HCl, bonded to H, and to Ru of the surface", "r²SCAN": 200.49, "RPBE": 200.43, "PBEsol": 200.37}, {"member": "Ru(0001), with a quarter layer of O in hcp hollows (2×2)", "note": "2p3/2 of Cl in HCl, bonded to H, and to Ru of the surface", "r²SCAN": 200.36, "RPBE": 200.35, "PBEsol": 200.26}, {"member": "bare Mo(110)", "note": "2p3/2 of Cl in HCl, bonded to H, and to Mo of the surface", "r²SCAN": 200.76, "RPBE": 200.7, "PBEsol": 200.66}, {"member": "bare W(110)", "note": "2p3/2 of Cl in HCl, bonded to H, and to W of the surface; its sort is unchecked against measurements", "r²SCAN": 200.75, "RPBE": 200.7, "PBEsol": 200.68}], "agreement": {"margin": 0.1, "all methods": {"on_each_member's_sign": {"agree": 4, "disagree": 0}, "on_each_pair's_order": {"agree": 4, "disagree": 0, "too_close_to_tell": 2}}, "RPBE against r²SCAN": {"on_each_member's_sign": {"agree": 4, "disagree": 0}, "on_each_pair's_order": {"agree": 4, "disagree": 0, "too_close_to_tell": 2}, "mean_difference": -0.045, "mean_absolute_difference_as_percent_of_the_mean_size": 0.0, "mean_absolute_difference_in_changes_between_members_as_percent_of_their_mean_size": 11.0}, "PBEsol against r²SCAN": {"on_each_member's_sign": {"agree": 4, "disagree": 0}, "on_each_pair's_order": {"agree": 5, "disagree": 0, "too_close_to_tell": 1}, "mean_difference": -0.0975, "mean_absolute_difference_as_percent_of_the_mean_size": 0.0, "mean_absolute_difference_in_changes_between_members_as_percent_of_their_mean_size": 10.3}}}, {"quantity": "shift from free HCl's Cl bonded to H, in eV", "methods_and_checks": ["Plane-wave PAW DFT in VASP 6.6.1, as the difference of total energies with and without a core hole, corrected on a surface for the hole's periodic images. Each functional takes the same structure, which r²SCAN+rVV10 in our DFT code relaxed, mostly from a learned potential's proposal. Each element's binding energies are tied to one measured line, so the functionals' agreement on their size shows little, and it's their changes between members that test them. The runs have a frozen core, and on our test molecules r²SCAN's 2p shifts of Al, Si, P and S were on average 6 to 7% larger than all-electron PySCF's, by up to 0.6 eV, and some metals' were off by as large a share or more. A small shift whose initial- and final-state parts nearly cancel can be off by a larger one. A member with unlike atoms of an element gives the sort that its note names. Unless the quantity names an element, that atom can be of another element from one member to the next, as the one that binds comes first. Outside metals each face has its own zero, its vacuum level, so a change of binding energy between faces includes that of their potentials, and spectra wouldn't show it as it stands. Members can differ in their site and coverage, and their own records have the known errors."], "members": [{"member": "bare Ru(0001)", "note": "2p3/2 of Cl in HCl, bonded to H, and to Ru of the surface; counted from free HCl's Cl bonded to H", "r²SCAN": -1.86, "RPBE": -2.09, "PBEsol": -1.85}, {"member": "Ru(0001), with a quarter layer of O in hcp hollows (2×2)", "note": "2p3/2 of Cl in HCl, bonded to H, and to Ru of the surface; counted from free HCl's Cl bonded to H", "r²SCAN": -1.82, "RPBE": -2.01, "PBEsol": -1.83}, {"member": "bare Mo(110)", "note": "2p3/2 of Cl in HCl, bonded to H, and to Mo of the surface; counted from free HCl's Cl bonded to H", "r²SCAN": -2.0, "RPBE": -2.25, "PBEsol": -1.99}, {"member": "bare W(110)", "note": "2p3/2 of Cl in HCl, bonded to H, and to W of the surface; counted from free HCl's Cl bonded to H; its sort is unchecked against measurements", "r²SCAN": -1.73, "RPBE": -2.01, "PBEsol": -1.79}, {"member": "hydroxylated monoclinic HfO₂(-111), with 2.3 terminal OH and 2.3 bridging OH per nm²", "note": "2p3/2 of Cl in HCl, bonded to H, and to Hf of the surface; counted from free HCl's Cl bonded to H; its sort is unchecked against measurements", "r²SCAN": -1.83, "HSE06": -1.8, "PBEsol": -1.94}], "agreement": {"margin": 0.1, "all methods": {"on_each_member's_sign": {"agree": 5, "disagree": 0}, "on_each_pair's_order": {"agree": 3, "disagree": 0, "too_close_to_tell": 7}}, "PBEsol against r²SCAN": {"on_each_member's_sign": {"agree": 5, "disagree": 0}, "on_each_pair's_order": {"agree": 3, "disagree": 0, "too_close_to_tell": 7}, "mean_difference": -0.032, "mean_absolute_difference_as_percent_of_the_mean_size": 2.2, "mean_absolute_difference_in_changes_between_members_as_percent_of_their_mean_size": 53.4}, "RPBE against r²SCAN": {"on_each_member's_sign": {"agree": 4, "disagree": 0}, "on_each_pair's_order": {"agree": 3, "disagree": 0, "too_close_to_tell": 3}, "mean_difference": -0.237, "mean_absolute_difference_as_percent_of_the_mean_size": 12.8, "mean_absolute_difference_in_changes_between_members_as_percent_of_their_mean_size": 34.1}}}, {"quantity": "shift from the substrate's own line, of a surface atom that the species has changed, in eV", "methods_and_checks": ["Plane-wave PAW DFT in VASP 6.6.1, as the difference of total energies with and without a core hole, corrected on a surface for the hole's periodic images. Each functional takes the same structure, which r²SCAN+rVV10 in our DFT code relaxed, mostly from a learned potential's proposal. Each element's binding energies are tied to one measured line, so the functionals' agreement on their size shows little, and it's their changes between members that test them. The runs have a frozen core, and on our test molecules r²SCAN's 2p shifts of Al, Si, P and S were on average 6 to 7% larger than all-electron PySCF's, by up to 0.6 eV, and some metals' were off by as large a share or more. A small shift whose initial- and final-state parts nearly cancel can be off by a larger one. A member with unlike atoms of an element gives the sort that its note names. Unless the quantity names an element, that atom can be of another element from one member to the next, as the one that binds comes first. Outside metals each face has its own zero, its vacuum level, so a change of binding energy between faces includes that of their potentials, and spectra wouldn't show it as it stands. Members can differ in their site and coverage, and their own records have the known errors."], "members": [{"member": "bare Ru(0001)", "note": "3d5/2 of surface Ru bonded to 9 Ru, and to Cl of the species", "r²SCAN": -0.28, "RPBE": -0.27, "PBEsol": -0.24}, {"member": "Ru(0001), with a quarter layer of O in hcp hollows (2×2)", "note": "3d5/2 of surface Ru bonded to 9 Ru, and to Cl of the species", "r²SCAN": -0.39, "RPBE": -0.36, "PBEsol": -0.33}, {"member": "bare Mo(110)", "note": "3d5/2 of surface Mo bonded to 10 Mo, and to Cl of the species", "r²SCAN": -0.12, "RPBE": -0.15, "PBEsol": -0.14}, {"member": "bare W(110)", "note": "4f7/2 of surface W bonded to 10 W, and to Cl of the species; its sort is unchecked against measurements", "r²SCAN": -0.12, "RPBE": -0.12, "PBEsol": -0.1}, {"member": "hydroxylated monoclinic HfO₂(-111), with 2.3 terminal OH and 2.3 bridging OH per nm²", "note": "4f7/2 of surface Hf bonded to 6 O, and to Cl of the species; its sort is unchecked against measurements", "r²SCAN": 0.22, "HSE06": 0.24, "PBEsol": 0.21}], "agreement": {"margin": 0.1, "all methods": {"on_each_member's_sign": {"agree": 4, "disagree": 0, "too_close_to_tell": 1}, "on_each_pair's_order": {"agree": 7, "disagree": 0, "too_close_to_tell": 3}}, "PBEsol against r²SCAN": {"on_each_member's_sign": {"agree": 4, "disagree": 0, "too_close_to_tell": 1}, "on_each_pair's_order": {"agree": 7, "disagree": 0, "too_close_to_tell": 3}, "mean_difference": 0.018, "mean_absolute_difference_as_percent_of_the_mean_size": 13.3, "mean_absolute_difference_in_changes_between_members_as_percent_of_their_mean_size": 15.2}, "RPBE against r²SCAN": {"on_each_member's_sign": {"agree": 4, "disagree": 0}, "on_each_pair's_order": {"agree": 4, "disagree": 0, "too_close_to_tell": 2}, "mean_difference": 0.0025, "mean_absolute_difference_as_percent_of_the_mean_size": 7.7, "mean_absolute_difference_in_changes_between_members_as_percent_of_their_mean_size": 19.6}}}]}